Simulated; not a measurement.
{"formula": "Tl3Ca2CeSe6", "space_group": "C2/m", "property": "orbital make-up of the electronic states", "method": {"name": "r²SCAN+rVV10, with Löwdin's projections of the states", "program": "our DFT code", "known_error": "In our tests on 61 crystals, our DFT code and VASP agreed within 0.05 eV on a centre and 1 point on a share nine times in ten, but another choice of orbitals often changes a share by 10 to 60% of itself, and typically moves a centre by 0.1 eV, or by 0.3 for an early metal's d and 0.7 for a metal's p."}, "notes": ["Our DFT code projects the states on free atoms' orbitals, made orthogonal by Löwdin's method, and our own script averages over energy, so counts and shares are approximate.", "A shell's centre is the mean energy of the middle 80% of its filled states, over all its element's atoms, and its marks are the means around their 10% and 90% points. Its count includes its share of the bonds, so a formally empty shell has one too.", "Energies are from the Fermi level, and states are counted down to −12 eV, or −17 for Tl 6s, Tl 6p, Ce 5d and Se 4p. A shell may have gaps between its marks, so its centre is a mean and needn't be a level. Weight in a distant band can pull a mark far out, and the centre too.", "Densities of states are of both spins, and are converged to about 5%, except beside narrow peaks and in dips. Those at the Fermi level are averaged over about 0.1 eV, so beside a steep edge they take in its tail.", "The rest of the states lies in shells that aren't named, such as most elements' outer s, or in no orbital, as between the atoms. Most metals' empty p shells aren't projected on, so their neighbours' counts and shares take in part of that weight.", "The empty d shell of Ca is projected on for the shares, and not for the counts.", "The d shells of Ca and Ce are wide enough to take in part of the neighbours' states, so their weight in the filled states and at the Fermi level can be too high.", "These states are calculated without spin–orbit coupling, which would split Ce 4f, Se 4p and Tl 6p.", "The remaining notes are on the crystal's structure and ground state.", "r²SCAN leaves the 4f electron of trivalent Ce at the Fermi level, which can make an insulator a metal. A partly filled 4f shell has several states in r²SCAN, and a calculation can end in one that is up to 0.1 eV per atom above the lowest."], "structure": {"cell": {"a": 7.327, "b": 12.692, "c": 7.76, "beta": 108.38}, "sites": [["Tl", "2a", 0, 0, 0], ["Tl", "4g", 0, 0.3303, 0], ["Ca", "4h", 0, 0.1656, 0.5], ["Ce", "2d", 0, 0.5, 0.5], ["Se", "4i", 0.2519, 0, 0.7207], ["Se", "8j", 0.2333, 0.3386, 0.7158]], "relaxed_in": "r²SCAN+rVV10", "starting_structure": "a calculated one from the Alexandria database"}, "values": {"filled_shells": {"Tl 6s": {"electrons_per_atom": 1.8, "centre_eV": -4.07, "lower_mark_eV": -5.3, "upper_mark_eV": -0.3}, "Tl 6p": {"electrons_per_atom": 1.0, "centre_eV": null, "lower_mark_eV": null, "upper_mark_eV": -1.3}, "Ce 5d": {"electrons_per_atom": 2.2, "centre_eV": null, "lower_mark_eV": null, "upper_mark_eV": -0.7}, "Ce 4f": {"electrons_per_atom": 1.0, "centre_eV": -0.78, "lower_mark_eV": -1.8, "upper_mark_eV": -0.1}, "Se 4p": {"electrons_per_atom": 4.7, "centre_eV": -1.65, "lower_mark_eV": -3.4, "upper_mark_eV": -0.6}}, "states_at_the_fermi_level_per_eV_per_atom": 0.53, "mean_states_per_eV_per_atom_in_ranges_from_the_fermi_level": {"−1.5 to 0 eV": 0.97, "−0.3 to 0 eV": 0.58, "0 to 0.3 eV": 0.25, "0 to 1.5 eV": 0.83}, "shares_at_the_fermi_level_percent": {"Se 4p": 51, "Tl 6s": 22, "Ce 4f": 16, "Ca 3d": 4, "Ce 5d": 3, "Tl 6p": 1, "the rest": 3}, "states_at_the_fermi_level_per_eV_per_atom_of_its_element": {"Tl 6s": 0.47, "Tl 6p": 0.016, "Ca 3d": 0.13, "Ce 5d": 0.17, "Ce 4f": 1.04, "Se 4p": 0.54}}, "ground_state": {"method": "r²SCAN+rVV10", "program": "our DFT code", "energy_above_hull_meV_per_atom": 62, "magnetic_order": "none"}, "notes_on_the_results": {"notes": ["Part of Tl 6p lies far down, among the s bands, which pull its lower mark down to −11.9 eV, and can pull its centre too, which comes out at −3.98 eV, so neither is given as a value.", "Part of Ce 5d lies far down, among the s bands, which pull its lower mark down to −11.4 eV, and can pull its centre too, which comes out at −3.02 eV, so neither is given as a value.", "Within 1.5 eV of the Fermi level the density of states, per eV and atom and averaged over about 0.1 eV, is highest (3.14) at +1.05 eV. It stays above half of that from +0.93 to +1.28 eV. Unaveraged, it is under 0.002, as in a gap or a very light band, from about +0.48 to +0.83 eV.", "The remaining notes are on the crystal's structure and ground state.", "The ground state's Fermi level lies about 0.5 eV below a gap of about 0.3 eV, with 1 hole between them for every 12 atoms."]}, "run_times": {"this_property": ["Our DFT code, r²SCAN+rVV10 single point with density of states, 2 runs (12 atoms, 180 k-points, 1,089-point k-mesh for the density of states): 96 s to 1.8 min each on 16 vCPUs (Intel Xeon).", "Of these, the runs added for the analysis of the shells (methods run: r²SCAN+rVV10) used 26 vCPU-minutes.", "Of these, the runs added for the analysis of the Fermi level (methods run: r²SCAN+rVV10) used 29 vCPU-minutes.", "A calculation may also rest on runs that weren't added for it."]}}